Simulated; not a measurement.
{"property": "adsorption energy", "adsorbate": "ZnEt2", "adsorbate_name": "diethylzinc", "adsorbate_formula": "C4H10Zn", "surface": "bare MgO(100)", "series": ["Adsorption of ZnEt2 on bare oxides, changing the oxide"], "definition": "The energy of the slab with one adsorbate, less those of the relaxed clean slab and the free adsorbate, so that a negative one means binding. It has no zero-point, thermal or spin–orbit term.", "method": "Plane-wave PAW DFT, with a dipole correction and Gaussian smearing of 0.01 eV, extrapolated to none. r²SCAN+rVV10 relaxed the slabs at a cutoff of 570 eV with the Γ point. rev-vdW-DF2, RPBE-D3, HSE06-D3 and ωB97M-V are self-consistent single points on those structures, at 510 eV (570 for ωB97M-V). D3 is the dftd3 library's, with zero damping for RPBE and Becke–Johnson damping for HSE06. The free adsorbate is in a box, at Γ, relaxed from a conformer that the learned potential OrbMol chose. The DFT code's cutoffs are the middle of a smooth edge, and its single points have its search for lower electronic states. The slab's runs have no spin, and that with the adsorbate was tested for a magnetic state.", "slab": "The slab was cut from the bulk crystal, with 3 planes, of which the lowest is held. Its back is bare and relaxed. Its cell has 48 Mg and 48 O, and one adsorbate on one side, which is 0.71 per nm².", "search": "The learned potential PET-MAD with D3 and another learned potential proposed poses from 240 starts and 48 further moves. DFT took a few steps in 10 trials, and went on to relax 4. The search was for the whole molecule, and didn't look for its reactions, whose products may lie much lower. Starts were put in contact, so a barrier may lie between the gas and a structure here.", "known_errors": "Against 25 measured energies of small molecules on bare MgO, TiO₂ and ZnO, r²SCAN+rVV10 passed our check. It missed them by 0.12 eV on average (20% of their mean), always binding too strongly, and changes between like cases by 0.08 eV (23%). The other methods' errors in the energies were 9% in rev-vdW-DF2, 17% in RPBE-D3, 24% in HSE06-D3 and 19% in ωB97M-V. None of those adsorbates had Zn, so this case counts as unchecked. In 76 adsorptions of molecules on silicon and, less often, its oxide and nitride, mostly weak ones, the mean differences from our values corrected to CCSD(T) were 8% (0.05 eV) for r²SCAN+rVV10, 10% for rev-vdW-DF2, 12% for ωB97M-V, 15% for RPBE-D3 and 17% for HSE06-D3. In 70 random cases, two searches that were at least as thorough as this one differed by over 0.05 eV in five (by up to 1.2 eV, or about 50%), and in a sixth only one of them found a minimum with the molecule whole. So a lower structure is missed in a few per cent or more. In 25 cases, 1.3 to 2 times the area moved the energy by 0.02 eV on average (1%), and 0.19 at most. In 27 cases on nine crystalline faces, a slab half as thick again moved it by 0.01 eV on average (1%) and 0.08 at most, but on rutile TiO₂(110) the thickness moved it by up to 0.3 eV (12%).", "adsorption_energy_eV": {"r²SCAN+rVV10": -0.94, "rev-vdW-DF2": -0.62, "RPBE-D3": -0.85, "HSE06-D3": -1.19, "ωB97M-V": -0.9}, "agreement": "The 5 functionals agree on the sign. They span 0.57 eV, or 61% of r²SCAN+rVV10's value.", "log10_of_the_desorption_rate_per_s": {"about": "Only an estimate, which takes the binding energy for the barrier. Its prefactor of 1e16 per second is assumed, and could be off by two or three powers of ten. Each 0.1 eV of error in the energy is about another, and r²SCAN+rVV10 mostly binds too strongly, so the true rate is probably higher, and may lie outside the range. A reaction may come first.", "150 °C": {"r²SCAN+rVV10": 5, "range_over_the_functionals": [2, 9]}, "300 °C": {"r²SCAN+rVV10": 8, "range_over_the_functionals": [6, 11]}}, "in_r²SCAN+rVV10": {"geometry": {"about": "A bond here is a distance within 0.4 Å of the sum of two covalent radii, or 0.3 Å with H.", "binding": "Its Zn is bonded to 1 O of the surface.", "bonds_to_the_surface": {"adsorbate Zn (which had bonds to 2 C) to surface O (which had bonds to 5 Mg)": {"ang": [2.12], "bond_index_ICOBI": [0.16]}}, "height_of_its_lowest_Zn_over_the_outermost_Mg_and_O_ang": 2.21, "its_most_changed_bonds_free_and_adsorbed_ang": {"Zn–C": [[1.93, 1.983], [1.93, 1.983]]}, "angles_free_and_adsorbed_deg": {"at its bonded Zn": [[179.8], [142.0]]}, "largest_move_in_the_slab_but_for_H_ang": {"O": 0.07}, "shortest_distance_to_its_periodic_images_ang": 6.86}, "parts_of_the_energy_eV": {"straining_the_slab": 0.12, "straining_the_adsorbate": 0.39, "joining_the_two_in_those_shapes": -1.45}, "rVV10's_term_within_the_whole_eV": -0.38, "bader_charges_e": {"net_on_the_adsorbate's_atoms": -0.16, "at_its_closest_bonds_before_and_after": {"adsorbate Zn (which had bonds to 2 C)": [0.78, 0.82], "surface O (which had bonds to 5 Mg)": [-1.74, -1.67]}}, "dipole_of_the_free_adsorbate_debye": 0.04, "shift_of_the_vacuum_level_on_adsorption_eV": 0.35, "other_relaxed_structures": [{"binding": "Its Zn is bonded to 2 Mg and 1 O of the surface.", "closest_bonds": ["adsorbate Zn (which had bonds to 2 C) to surface Mg (which had bonds to 5 O), 2.78 Å", "adsorbate Zn (which had bonds to 2 C) to surface Mg (which had bonds to 5 O), 2.78 Å"], "energy_from_the_same_zero_eV": -0.86}], "structure": {"about": "In Å, from the slab's nearest atom, with z along the outward normal.", "cell_ang": [[11.866, 0.0, 0.0], [0.0, 11.866, 0.0], [0.0, 0.0, 28.0]], "adsorbate": ["Zn -0.02 -0.02 2.12", "C -2.62 0.56 3.36", "C -1.39 1.26 2.76", "H -3.32 1.26 3.83", "H -3.18 0.02 2.59", "H -2.34 -0.17 4.12", "H -0.88 1.82 3.56", "H -1.74 2.06 2.09", "C 0.57 -2.61 3.37", "C 1.27 -1.38 2.76", "H 0.03 -3.17 2.60", "H 1.28 -3.30 3.84", "H -0.16 -2.33 4.13", "H 1.83 -0.86 3.55", "H 2.07 -1.73 2.09"], "nearest_atoms_of_the_slab": ["O 0.00 0.00 0.00", "Mg 1.50 -1.50 -0.05", "Mg -1.51 1.50 -0.05", "O 2.97 -2.97 -0.08", "O -2.97 2.97 -0.08", "O -2.97 -0.02 -0.09", "O -0.02 -2.97 -0.09", "O 2.97 0.01 -0.08", "O 0.01 2.97 -0.08", "Mg -1.52 -1.52 -0.14", "Mg 1.52 1.52 -0.14", "Mg 4.45 -1.48 -0.11", "Mg -1.48 4.45 -0.11", "Mg -4.45 1.48 -0.11", "Mg 1.48 -4.45 -0.11", "Mg -4.46 -1.49 -0.12", "Mg -1.49 -4.46 -0.12", "O -5.93 0.00 -0.08", "O 0.00 -5.93 -0.08"]}}, "orbital_levels_from_the_vacuum_eV": {"about": "A thin slab's edges differ from a thick crystal's, and may be those of either face. An empty level within 1.2 eV of the vacuum is left out.", "r²SCAN+rVV10": {"clean_slab_over_the_whole_zone": {"highest_filled": -5.45, "lowest_empty": -1.36}, "free_adsorbate": {"highest_filled": -5.64}, "with_the_adsorbate_on_the_mesh": {"highest_filled": -5.42, "lowest_empty": -1.64, "shares_of_those_on_the_adsorbate": [0.9, 0.08]}}, "HSE06": {"clean_slab_over_the_whole_zone": {"highest_filled": -6.1, "lowest_empty": -1.22}, "free_adsorbate": {"highest_filled": -6.17}, "with_the_adsorbate_on_the_mesh": {"highest_filled": -5.95, "lowest_empty": -1.53, "shares_of_those_on_the_adsorbate": [0.92, 0.06]}}}, "runs_below": "They are those on the slab with its adsorbate, and any that ran out of memory. The references' had like inputs, and are left out with their warnings. The first steps were stopped after six on purpose, which the DFT code can call a failure.", "run_times": ["run in the DFT code that needed more memory: 34 s on 8 vCPUs (AMD EPYC).", "relaxations with a learned potential, and not DFT (111 atoms): 15 s on one shared H100.", "search for poses with the learned potential PET-MAD-S 1.6.0 and D3 (111 atoms): 1,658 s on 16 vCPUs (AMD EPYC).", "r²SCAN+rVV10 first steps from several poses in the DFT code, 3 runs (111 atoms): 266 to 534 s each on 8 vCPUs (AMD EPYC).", "r²SCAN+rVV10 relaxation, 3 runs (111 atoms): 49 to 310 s each on 8 vCPUs (AMD EPYC).", "r²SCAN+rVV10 single point, 2 runs (111 atoms): 136 to 241 s each on 8 vCPUs (AMD EPYC).", "rev-vdW-DF2 and RPBE single points (111 atoms): 37 s on 8 vCPUs (AMD EPYC).", "HSE06 single point (111 atoms): 15 s on one H200.", "ωB97M-V single point (111 atoms): 21 s on one H200."]}